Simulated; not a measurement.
{"formula": "K3CdMn2F9", "space_group": "P-3m1", "property": "band gap", "method": {"name": "HSE06, without phonons or spin–orbit coupling", "program": "dft"}, "notes": ["Excitations within a partly filled d shell can absorb light far below this gap.", "The remaining notes are on the crystal's structure and ground state.", "r²SCAN+U can choose the wrong magnetic order, or give one to a crystal that really has none."], "values": {"band_gap_eV": 4.19, "gap_type": "direct", "valence_top_at": "Γ", "conduction_bottom_at": "Γ", "least_direct_gap_eV": 4.19, "sizes_of_the_largest_moments_within_atomic_spheres_μB": {"Mn": 4.24}}, "structure": {"cell": {"a": 6.017, "c": 7.381}, "sites": [["K", "1a", 0, 0, 0], ["K", "2d", "1/3", "2/3", 0.3316], ["Cd", "1b", 0, 0, 0.5], ["Mn", "2d", "1/3", "2/3", 0.8397], ["F", "3e", 0.5, 0, 0], ["F", "6i", 0.1709, 0.8291, 0.674]], "relaxed_in": "r²SCAN+U (U = 1.7 eV on Mn)", "starting_structure": "a calculated one from the Alexandria database"}, "ground_state": {"method": "r²SCAN+U", "program": "dft", "energy_above_hull_meV_per_atom": 11, "band_gap_eV": 3.14, "magnetic_order": "antiferromagnetic"}, "notes_on_the_results": {"notes": ["The valence bands are as high at L, to within 0.01 eV."], "on_the_method": {"known_error": "We have no test on such salts of divalent manganese, and in our tests on ten ionic halides without moments, to which it gave 4 to 6 eV, HSE06 was 1.1 to 2.6 eV narrower than the measured band gap."}}, "run_times": {"this_property": ["HSE06 single point with band energies (15 atoms, 18 k-points, bands at 2 k-points, spin-polarised): 20 s on 16 vCPUs (AMD EPYC)."]}}